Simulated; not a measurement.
{"formula": "C18H12N6O4Zn", "space_group": "C2", "property": "second-order optical susceptibility", "method": {"name": "r²SCAN perturbation theory to third order, for the electrons at low frequency with the ions held, on the structure from r²SCAN+rVV10", "program": "The DFT code, with our own scripts for the figures over directions", "known_error": "In our tests on 17 crystals with gaps over 1.5 eV in r²SCAN, a main entry was typically 15% from the one measured with infrared light and at worst 3 times it, in NaNO₂, and small entries were far rougher."}, "notes": ["The response has local fields but no excitons, and keeps r²SCAN's own gap, which is about 3.6 eV on its k-mesh, though a mesh can miss the band edges.", "d is half of χ⁽²⁾, in Voigt's notation with x along a, y along b and z normal to both. Symmetry, and Kleinman's at low frequency, gives the entries that aren't listed, and all change sign in the inverted crystal.", "A powder's d is Kurtz and Perry's root mean square over orientations, which ignores phase matching. The largest d is a size, without its sign.", "Miller's ratio is the powder's d over the cube of the mean linear susceptibility.", "The groups that contain hydrogen are held in one orientation here. In a real crystal such groups often turn or are disordered, which can average their share of the effect away.", "r²SCAN can make the gap of an oxide of Zn far too narrow and the electrons' response too large, as in our tests it made ZnO's d₃₃ three times what Zu et al. (arXiv:2304.14532) measured.", "The remaining notes are on the crystal's structure and ground state.", "The gap in r²SCAN+rVV10 is typically 20 to 30% too narrow, by our tests."], "caution": "Some of these results are doubtful; see the notes after them.", "values": {"powder_d_pm_per_V": 0.96, "largest_d_with_pump_and_harmonic_polarised_alike_pm_per_V": 1.68, "light_polarised_for_that_d": "at θ = 41° from z and φ = 110° from x", "d_pm_per_V": {"d23": -1.24, "d22": -0.56, "d14": 0.38, "d16": -0.1}, "refractive_indices_for_light_polarised": {"at θ = 71° from z and φ = 0° from x": 1.49, "at θ = 19° from z and φ = 180° from x": 1.776, "along b": 1.801}, "miller_ratio_pm_per_V": 0.145}, "structure": {"cell": {"a": 13.06, "b": 7.882, "c": 8.172, "beta": 94.35}, "sites": [["Zn", "2a", 0, -0.001, 0], ["C", "4c", 0.0907, 0.2446, 0.2424], ["C", "4c", 0.0887, 0.8967, 0.7168], ["C", "4c", 0.1166, 0.5906, 0.6458], ["C", "4c", 0.1183, 0.7614, 0.6012], ["C", "4c", 0.1314, 0.4655, 0.5309], ["C", "4c", 0.1404, 0.8066, 0.4428], ["C", "4c", 0.1469, 0.5144, 0.3709], ["C", "4c", 0.1545, 0.6835, 0.326], ["C", "4c", 0.1964, 0.3883, 0.1051], ["O", "4c", 0.0603, 0.8422, 0.8549], ["O", "4c", 0.0907, 0.0477, 0.6753], ["N", "4c", 0.1036, 0.1636, 0.1051], ["N", "4c", 0.148, 0.3874, 0.2479], ["N", "4c", 0.1714, 0.2539, 0.0174], ["H", "4c", 0.0385, 0.2057, 0.3318], ["H", "4c", 0.1013, 0.5569, 0.7701], ["H", "4c", 0.13, 0.3324, 0.5646], ["H", "4c", 0.1422, 0.9398, 0.4114], ["H", "4c", 0.1674, 0.7179, 0.2008], ["H", "4c", 0.2483, 0.4878, 0.0736]], "relaxed_in": "r²SCAN+rVV10", "starting_structure": "a measured one from the Crystallography Open Database"}, "ground_state": {"method": "r²SCAN+rVV10", "program": "dft", "energy_above_hull_meV_per_atom": 240, "magnetic_order": "none"}, "notes_on_the_results": {"notes": ["A polar vibration, at 15 cm⁻¹, is too near zero to tell whether the crystal would distort.", "The remaining notes are on the crystal's structure and ground state.", "Its volume ends 5% smaller than in the measured structure from which it began. The calculation leaves out thermal and zero-point expansion."]}, "run_times": {"this_property": ["r²SCAN DFPT Raman tensors and χ⁽²⁾ with their ground state (41 atoms, 2×2×2 k-mesh, 3×3×3 k-mesh for the density and further k-points of its own for the field's response): 3.0 min on 16 vCPUs (Intel Xeon)."]}}